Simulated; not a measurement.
{"formula": "C4H11N9O8", "space_group": "P-1", "property": "refractive index and optical absorption", "method": {"name": "r²SCAN+rVV10 by independent particles, moved to HSE06's gap, without excitons, local fields, phonons or spin–orbit coupling", "program": "dft", "known_error": "In our tests on three crystals of molecules or rare-gas atoms the refractive index was 6 to 9% too high, partly because their relaxed cells are denser than the measured ones."}, "notes": ["Local fields, which are strong in a molecule or a molecular ion, would lower the index most along its bonds, and can halve the birefringence, though they hardly changed a carbonate's.", "The onsets rest on HSE06's gap, which is too narrow in such crystals, and leave out excitons, which lower a real edge and so take back much of that error, or reverse it. In our two tests, that gap lay 0.3 and 0.4 eV above the measured edge of absorption.", "Coordinates of k are in the reciprocal axes of the conventional cell.", "The remaining notes are on the crystal's structure and ground state.", "In a crystal of molecules, the gap in r²SCAN+rVV10 was typically 35 to 45% narrower than by G₀W₀ in our tests."], "structure": {"cell": {"a": 6.146, "b": 8.436, "c": 12.527, "alpha": 109.05, "beta": 103.93, "gamma": 94.28}, "sites": [["C", "2i", 0.2232, 0.3616, 0.3065], ["C", "2i", 0.2426, 0.3109, 0.4582], ["C", "2i", 0.2574, 0.23, 0.5437], ["C", "2i", 0.2727, 0.031, 0.6172], ["H", "2i", 0.1753, 0.9579, 0.1174], ["H", "2i", 0.1194, 0.2698, 0.9229], ["H", "2i", 0.2186, 0.8197, 0.2428], ["H", "2i", 0.219, 0.7068, 0.3232], ["H", "2i", 0.229, 0.783, 0.0443], ["H", "2i", 0.2491, 0.9656, 0.433], ["H", "2i", 0.2551, 0.5733, 0.5627], ["H", "2i", 0.2801, 0.2148, 0.7888], ["H", "2i", 0.2832, 0.5353, 0.9165], ["H", "2i", 0.3182, 0.6724, 0.8584], ["H", "2i", 0.3864, 0.32, 0.9769], ["O", "2i", 0.1615, 0.8387, 0.1079], ["O", "2i", 0.2109, 0.1986, 0.1187], ["O", "2i", 0.2032, 0.4687, 0.1602], ["O", "2i", 0.243, 0.822, 0.3239], ["O", "2i", 0.2576, 0.3248, 0.9144], ["O", "2i", 0.2863, 0.6942, 0.7097], ["O", "2i", 0.3079, 0.963, 0.8104], ["O", "2i", 0.3342, 0.6566, 0.9334], ["N", "2i", 0.2112, 0.3414, 0.1862], ["N", "2i", 0.2299, 0.2319, 0.3457], ["N", "2i", 0.2304, 0.5137, 0.384], ["N", "2i", 0.242, 0.4791, 0.4817], ["N", "2i", 0.2581, 0.0609, 0.5165], ["N", "2i", 0.2736, 0.8706, 0.6153], ["N", "2i", 0.2693, 0.3071, 0.6549], ["N", "2i", 0.2789, 0.1817, 0.6998], ["N", "2i", 0.2909, 0.8485, 0.7166]], "relaxed_in": "r²SCAN+rVV10", "starting_structure": "a measured one from the Crystallography Open Database"}, "values": {"refractive_index_at_long_wavelengths": 1.74, "electronic_permittivity": 3.03, "refractive_index_at_589_nm": 1.8, "refractive_index_at_589_nm_by_polarisation": {"nearly perpendicular to the bc plane": 1.45, "at 51° from b": 1.86, "at 33° from c": 2.04}, "birefringence_at_long_wavelengths": 0.508, "birefringence_at_589_nm": 0.598, "abbe_number": 15, "onset_of_direct_absorption_at_1_per_μm_eV": 3.25, "onset_above_band_gap_eV": 0.06, "onset_of_direct_absorption_at_10_per_μm_eV": 3.43, "direct_absorption_at_589_nm_per_μm": 0, "efficiency_of_an_ideal_solar_cell_0.5_μm_thick_by_direct_absorption_percent": 1.6}, "ground_state": {"method": "r²SCAN+rVV10", "program": "dft", "energy_above_hull_meV_per_atom": 342, "magnetic_order": "none"}, "notes_on_the_results": {"notes": ["Every transition is moved up by 0.93 eV, which makes the least direct gap 3.24 eV, as in HSE06. The band gap in HSE06 is 3.19 eV, and without phonons nothing is absorbed between the two.", "The transition across r²SCAN+rVV10's least direct gap, at the zone-boundary point k = (0, 0.5, 0), is forbidden or nearly so: its Kane energy 2|p|²/m is under 0.01 eV. The first transition at that point whose mean Kane energy is 1 eV or more lies 1.08 eV higher.", "Some polarisation reaches 1 per μm at 3.24 eV, and each has done so by 3.50 eV. But they don't all reach it at once until 4.44 eV.", "Up to 10 eV, the mean ε₂, smoothed by 0.1 eV, has peaks of 0.79 at 3.4 eV, 5.4 at 4.5 eV, 3.1 at 6.0 eV and 1.3 at 7.5 eV.", "Sunlight (AM1.5G) offers 1.1 mA/cm² above the band gap of 3.19 eV, of which a film 500 nm thick on a mirror, with no reflection at its front, absorbs 0.6. With only the radiative loss of a perfect absorber with that gap, a film's efficiency would be 1.6%.", "The remaining notes are on the crystal's structure and ground state.", "Its volume ends 7% smaller than in the measured structure from which it began. The calculation leaves out thermal and zero-point expansion."]}, "run_times": {"this_property": ["HSE06 single point with band energies (64 atoms, 20 k-points, bands at 6 k-points): 20 s on 32 vCPUs (AMD EPYC).", "r²SCAN+rVV10 single point with independent-particle optics (64 atoms, 36 k-points, 18-point k-mesh for the optics, 268 bands, k·p interpolation between the k-points): 75 s on 16 vCPUs (Intel Xeon).", "r²SCAN+rVV10 single point with independent-particle optics (64 atoms, 36 k-points, 1 k-point for the optics, 82 empty bands): 67 s on 16 vCPUs (Intel Xeon).", "Together these used 49 vCPU-minutes."]}}